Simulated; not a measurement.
{"fragment": "Al(CH3)3", "formula": "AlC3H9", "covered_by": "(CH3)3CN*, 5 in the cell, or 3.0 a nm²", "face": "Mo(321)", "about": "Part of a network of reactions for the thermal atomic layer deposition of Mo on itself. The slab was cut from the crystal at rev-vdW-DF2's lattice (a = 3.149 Å), and is 8.2 Å thick, with its lowest 45% of atoms held. It has narrow (110) terraces, between close-packed steps. In rev-vdW-DF2's tests of this slab with Cl, CO and an adatom, a finer k-mesh than the energies' moved an energy of adsorption by up to 0.02 eV (0.9%), a wider cell (where the site was the same) by 0.010 eV (0.5%), and more held layers by 0.007 eV (0.4%), where the percentages are of those energies' mean size.", "method": "Plane-wave PAW DFT in our DFT code. rev-vdW-DF2 made the structures and vibrations, from starts that learned potentials proposed, and r²SCAN+rVV10, optB88-vdW and RPBE are single points on those structures. optB88-vdW is close kin to rev-vdW-DF2, so their agreement shows little. RPBE has no dispersion, so it binds large fragments too weakly, to the slab and to each other. A star marks what is adsorbed. Energies are electronic, with no zero-point energy unless they say so. PET-MAD ran with D3 dispersion. The slab is Mo99, with its lowest 45 atoms held, in a cell of 1.67 nm² by 30 Å, with a dipole correction. Its k-mesh is 2×2 shifted for structures and 2×2 shifted for energies, which are extrapolated from a Gaussian smearing of 0.2 eV. Each energy had a search for lower electronic states. rev-vdW-DF2's also tested for a magnet, and the other methods have spin only where it found one. In a bond or a structure the slab's atoms are marked (s) and the layer's (l), and z is from the slab's highest atom under the layer alone. Atoms count as bonded within 1.22 times the sum of their covalent radii plus 0.1 Å, and hollows of different stacking aren't told apart. Wavenumbers are with the slab held still, so by the reduced mass the stretch of a bond to one of its atoms is too low, by up to about half where that atom is much the lighter. The layer is held still too, so the stretch of a heavy atom's bond to one of its light atoms can be several times too low. The layer's copies are spectators, and whatever the equation names is added to them. Every structure has that same count, which stay whole on the slab but are arranged anew, and its energy is taken against the layer alone, as its own search arranged it, which needn't be the lowest way. What is added can squeeze the spectators into the rest of a small cell, which can cost more than on a wide face at this coverage. Only a metal atom that is added, bare or in a complex, may bond to spectators, and not if one of its ligands is their like. Any other bond to one counts as another species, and so as another step. Whether such a layer would form, or last at a process's temperature, isn't tested here.", "the_layer_alone_in_rev-vdW-DF2": {"copies_by_their_bonds": {"N to 3 Mo": 4, "N to 2 Mo": 1}}, "known_errors": ["Against 9 binding energies of H, O and small molecules on Ru, Rh and Ir, derived from measurements, the mean absolute error was 0.33 eV (29% of the mean size) in rev-vdW-DF2, 0.49 (43%) in r²SCAN+rVV10, 0.33 (29%) in optB88-vdW and 0.29 (25%) in RPBE. In rev-vdW-DF2, all of them were too strong. RPBE's error is mostly that of NH₃ and two alkanes, which it binds too weakly or not at all. In rev-vdW-DF2, 7 differences between them of over 0.2 eV (0.61 on average) were 25% off, and 100% had the right sign. So rev-vdW-DF2 missed our pass mark (0.2 eV and 25%, with differences under 50% off and 85% right in sign). Trends between faces are barely tested. No measured case had a halogen, a precursor or a large ligand, or was on Mo or a compound.", "In all 26 whole reactions that were checked against tabulated enthalpies (of metal halides, carbonyls and RuO₄), all four methods put the way from the gaseous precursor to the film too far uphill, by a mean 1.6 to 1.9 eV a molecule (47% to 57% of the mean size). Their spread doesn't show this error, and how it's shared among the steps is unknown.", "That check is of clean faces. Among spectators only two values were checked, water's binding among O on Ru and CO's barrier to burning among O on Rh (with 0.44 of a layer, against the measured 0.5), and the mean absolute error was 0.18 eV (20% of the mean size) in rev-vdW-DF2, 0.33 (37%) in r²SCAN+rVV10, 0.18 (21%) in optB88-vdW and 0.27 (30%) in RPBE. These are too few for a pass.", "A lower arrangement may exist. A fragment that is no step's reactant has seldom had such a start.", "Of 161 random states and tops on covered faces, a search twice as long from another seed found one lower by over 0.1 eV for 29 (18%), by 1.12 eV at most, and only a higher one for 25. It found one for 1 of the 2 that had none.", "In 14 random cases with no spin in the narrower cells, VASP's r²SCAN+rVV10 gave the saddles' heights over their two ends within 0.008 eV of this program's on average (1.0% of their mean size), and 0.04 eV at worst."], "search": "The learned potential PET-MAD relaxed 56 starts, and then 32 changes to the lowest. The starts brought the free molecule down onto the layer or into a hole in it, or took its poses from the clean face, so a lower form may lie behind a barrier. Some were set aside, as it broke up (13 starts). Another learned potential relaxed the lowest again. DFT relaxed 5 of the proposed structures.", "reaction": "Al(CH3)3(g) → Al(CH3)3*", "its_energy_eV": {"covered": {"rev-vdW-DF2": -1.13, "r²SCAN+rVV10": -1.49, "optB88-vdW": -1.21, "RPBE": 0.56, "range": "2.05 eV, 187% of their mean size (0.36 eV without RPBE)", "signs": "differ, but only by RPBE's"}, "clean": {"rev-vdW-DF2": -2.46, "r²SCAN+rVV10": -2.84, "optB88-vdW": -2.37, "RPBE": -1.29}}, "rise_from_the_clean_face_eV": {"rev-vdW-DF2": 1.34, "r²SCAN+rVV10": 1.35, "optB88-vdW": 1.16, "RPBE": 1.85, "range": "0.69 eV, 48% of their mean size (0.19 eV without RPBE)", "signs": "agree"}, "entrance": "PET-MAD pressed the molecule through the layer onto the slab and lifted it off in several ways, and DFT relaxed only the highest point of the lowest one or two, with the height of its centre held and springs that keep its bonds from stretching far, which can raise it. A point whose layer then moved by over 0.8 Å is passed over, so the easiest way in may be lower. It lay 6.8 Å from the slab, and at 0.31 eV against the free molecule in rev-vdW-DF2. It was still 1.6 Å above the layer there, so that energy probably comes from bending the molecule or rearranging the layer, which weren't told apart. It may be a real cost of getting ready to bind, or may be the search's.", "in_rev-vdW-DF2": {"bonded": "Al to 4 Mo; C to 1 Mo (×2)", "bonded_on_the_clean_face": "Al to 4 Mo; C to 1 Mo (×2)", "bonds_to_the_slab_Å": {"Al1–Mo(s)": [2.7, 2.79, 2.86, 3.23], "C6–Mo(s)": [2.35], "C10–Mo(s)": [2.59]}, "own_bonds_Å": {"Al1–C2": 2.02, "Al1–C6": 2.16, "Al1–C10": 2.05}, "bader_charge_e": -0.16, "bader_charges_e": {"Al1": 1.99, "C2": -0.68, "C6": -0.65, "C10": -0.7}, "work_function_eV": {"the_layer_alone": 3.45, "with_it": 3.54}, "wavenumbers_cm-1": "99 137 156 166 194 203 219 227 238 335 339 345 428 487 506 531 551 593 625 650 663 1160 1173 1187 1292 1334 1342 1379 1381 1402 2640 2735 2776 2903 2931 2949 2972 3006 3039", "to_the_nearest_spectators_Å": ["H8–H(l) 1.90", "H12–H(l) 1.96", "H7–H(l) 2.05"], "structure_Å": "Al1 0.00 0.00 1.06; C2 1.62 0.66 2.06; H3 2.60 0.16 1.88; H4 1.81 1.71 1.77; H5 1.47 0.63 3.16; C6 -0.73 -1.81 1.98; H7 -0.39 -1.43 2.96; H8 -0.48 -2.90 2.05; H9 -1.82 -1.72 1.92; C10 -1.59 1.08 1.80; H11 -1.99 0.39 2.56; H12 -1.15 1.95 2.29; H13 -2.53 1.44 1.30; Mo(s) 0.24 -0.37 -1.60; Mo(s) -1.74 1.34 -0.77; Mo(s) 0.29 -2.56 0.00; Mo(s) 2.79 -1.16 -0.10; H(l) -0.95 -4.27 3.27; H(l) -1.79 3.57 3.21; H(l) 1.04 -2.71 3.66"}, "notes": ["Some of the clean face's values are from a cell of another width."], "doubts": ["Some of these results are doubtful; see the notes after them."], "notes_on_the_results": {"doubts": ["On PET-MAD 13 of 56 starts of Al(CH3)3* broke up, so it may split where it reaches the slab, as most of those starts put it in a ready hole in the layer. Its state is only the lowest that stayed whole.", "In rev-vdW-DF2 1 of 5 starts of Al(CH3)3* on the clean face didn't stay as they were. The lowest of those became Al(CH3)2* + CH3*, 0.77 eV below the given state, which may be short-lived."]}, "run_times": ["a search for a fragment's layers with the learned potential PET-MAD (225 atoms): 6,111 s on 16 vCPUs (AMD EPYC).", "anneals by molecular dynamics, and relaxations with a learned potential, and not DFT (169 atoms): 160 s on one shared H100.", "relaxations with a learned potential, and not DFT, 2 runs (169 to 182 atoms): 2 s each on one shared H100.", "rev-vdW-DF2 relaxation of a slab in our DFT code, 10 runs (169 to 182 atoms): 235 to 1,358 s each on 16 vCPUs (AMD EPYC, Intel Xeon).", "rev-vdW-DF2 single point on a slab in our DFT code, with a search for lower electronic states, 7 runs (169 to 182 atoms): 81 to 2,282 s each on 16 vCPUs (AMD EPYC, Intel Xeon).", "a search for a fragment's poses with the learned potential PET-MAD (112 atoms): 1,056 s on 16 vCPUs (AMD EPYC).", "a search for a fragment's poses among spectators with the learned potential PET-MAD (182 atoms): 2,504 s on 16 vCPUs (AMD EPYC).", "r²SCAN+rVV10 single point on a slab in our DFT code, with a search for lower electronic states, 4 runs (169 to 182 atoms): 341 to 1,993 s each on 16 vCPUs (AMD EPYC, Intel Xeon).", "optB88-vdW single point on a slab in our DFT code, with a search for lower electronic states, 4 runs (169 to 182 atoms): 96 to 225 s each on 16 vCPUs (AMD EPYC, Intel Xeon).", "RPBE single point on a slab in our DFT code, with a search for lower electronic states, 4 runs (169 to 182 atoms): 79 to 159 s each on 16 vCPUs (AMD EPYC, Intel Xeon).", "rev-vdW-DF2 force constants of an adsorbate by finite differences in our DFT code, 3 runs (182 atoms): 1,612 to 5,297 s each on 16 vCPUs (Intel Xeon).", "rev-vdW-DF2 relaxation with a molecule's height held in our DFT code, with the learned potential PET-MAD choosing the steps, 2 runs (182 atoms): 450 to 1,942 s each on 16 vCPUs (AMD EPYC, Intel Xeon)."]}